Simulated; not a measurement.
{"formula": "BaSnF4", "space_group": "Cmcm", "property": "band gap", "method": {"name": "HSE06, without phonons or spin–orbit coupling, but for the values that name the coupling", "program": "dft"}, "notes": ["The change that spin–orbit coupling makes to the gap is from HSE06 made self-consistent with it.", "Coordinates of k are in the reciprocal axes of the conventional cell."], "caution": "The crystal's structure or ground state is in some doubt; see the notes after the results.", "values": {"band_gap_eV": 4.28, "gap_type": "indirect", "valence_top_at": "zone-boundary point k = (0.5, 0.5, 0)", "conduction_bottom_at": "zone-boundary point k = (0, 1, 0)", "least_direct_gap_eV": 4.5, "least_direct_gap_at": "zone-boundary point k = (0.5, 0.5, 0)", "band_gap_with_spin_orbit_eV": 4.27, "least_direct_gap_with_spin_orbit_eV": 4.48}, "structure": {"cell": {"a": 4.278, "b": 14.616, "c": 7.99}, "sites": [["Ba", "4c", 0, 0.2075, 0.25], ["Sn", "4c", 0, 0.9316, 0.25], ["F", "4c", 0, 0.3901, 0.25], ["F", "4c", 0, 0.6204, 0.25], ["F", "8f", 0, 0.1772, 0.5821]], "relaxed_in": "r²SCAN", "starting_structure": "a calculated one from the Alexandria database"}, "ground_state": {"method": "r²SCAN", "program": "dft", "energy_above_hull_meV_per_atom": 93, "band_gap_eV": 3.6, "band_gap_with_spin_orbit_eV": 3.59, "magnetic_order": "none"}, "notes_on_the_results": {"notes": ["The remaining notes are on the crystal's structure and ground state.", "The crystal's relaxation began in space group P2_1/m with 12 atoms in the primitive cell, and ended within 0.03 Å of the higher symmetry of space group Cmcm.", "The crystal lies 93 meV per atom above another structure of this formula, one from the Materials Project in space group P4/nmm."], "on_the_method": {"known_error": "In our tests on ten ionic halides to which it gave 4 to 6 eV, HSE06 was 1.1 to 2.6 eV narrower than the measured band gap."}}, "run_times": {"this_property": ["HSE06 single point with band energies, 2 runs (12 atoms): 10 s (20 k-points, bands at 3 k-points) and 11 s (24 k-points, bands at 5 k-points) on 16 vCPUs.", "HSE06+SOC single point with band energies (12 atoms, 20 k-points, bands at 3 k-points): 38 s on 16 vCPUs (AMD EPYC).", "Together these used 16 vCPU-minutes."]}}